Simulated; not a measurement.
{"material": "amorphous SiO₂/largely crystalline HfO₂ with an oxide layer of Pm, at 3.6×10¹⁴ cations/cm²", "family": "thinner and thicker dipole layers between amorphous silica and largely crystalline hafnia", "design": {"dopant": "Pm", "codopant": null, "share": 50, "cations": 4}, "added_cations_1e14_per_cm2": {"Pm": 3.63}, "method": "Learned potentials made this structure. NEP89 quenched the two films, and PET-MAD relaxed them, and then, with every mass set to 25 u, melted the middle of the stack at 5000 K, held it at 3200 K for 4.5 ps, cooled it to 1400 K in 9 ps and then to 100 K, and relaxed it. r²SCAN in our DFT code at 500 eV (PAW, Γ point, dipole correction) then relaxed it for up to 12 steps, towards 0.12 eV/Å. Atoms tagged 0 stayed where the potentials put them, and those tagged 2 moved as one body. The undoped stacks' and crystalline oxides' values were calculated beforehand in our DFT code, with the same PAW files. A threshold shift is the vacuum step of a blank, which is the same stack with a layer of HfO₂, less this stack's. The learned potential is poor for open 4f shells, so it melted La in place of Pm, and only the DFT relaxation tells the two apart. There Pm is trivalent, with its 4f electrons held in the core, so their levels are left out of the gap. The blank's layer has as many cations as this one. What HSE06 adds to the blank is taken from a blank with eight. No cell was tested for whether bonds still join the silica to the hafnia.", "check_against_measurements": "At this dose the method failed its check. With La, Al and Y, mean shifts from the blank were 0.165 V off, where predicting no shift gives 0.166, though the three came out in the measured order. From the stack with no layer, which wasn't the check's zero, they were 0.05 V off. The measured values were interpolated or scaled from other doses, and the other elements and quantities are unchecked at this one. No measured shift was compared for Pm.", "limits": "There is no silicon channel, gate metal or fixed charge, and the layer was put at the interface by hand. The potentials have no explicit long-range electrostatics. PET-MAD's energies favour large dipoles more than r²SCAN's do, so it probably exaggerates differences between layers. The slab's free faces can set its gap. The melt's height is fixed by an assumed volume for each oxide, which the added thickness mostly repeats.", "note": "This is one small glass. Its step scatters from glass to glass by 0.6 to 1.2 V, depending on the layer, so only the mean of many is a prediction. A state's shares are as our DFT code divides it among the atoms, and another division would give other shares.", "caution": "Some of these results are doubtful; see the notes after them.", "zero_of_the_shifts": "The blank only adds HfO₂ to HfO₂, which should shift nothing, yet its vacuum step lies 0.21 ± 0.05 V from that of the stack with no layer, for an unknown cause. So the zero of these shifts is unsure by about that much, and those from the blank were mostly more negative than the measured ones.", "threshold_shift_of_all_cells_V": {"mean": -0.421, "standard_error": 0.082, "cells": 128, "mean_from_the_stack_with_no_layer": -0.207}, "r2SCAN": {"vacuum_step_hafnia_less_silica_eV": -1.952, "slab_gap_eV": 3.469, "highest_filled_state_shares": {"O": 0.95, "Si": 0.04, "Hf": 0.0, "Pm": 0.02}, "lowest_empty_state_shares": {"O": 0.4, "Si": 0.0, "Hf": 0.6, "Pm": 0.0}, "threshold_shift_V": 0.083, "largest_force_left_eV_per_angstrom": 0.667, "dopants": {"Pm": {"effective_coordination_number": 5.13, "oxygen_bond_angstrom": 2.337, "share_of_its_oxygens_on_Si": 0.58, "share_of_its_oxygens_on_Hf": 0.58}}, "Si_O_Si_bridges": 41, "oxygens_on_one_Si": 13, "O_O_bonds": 0}, "structure_from_the_learned_potentials": {"cell_angstrom": [10.5, 10.5, 28.0], "elements": "O O O O Si O O Si Si Si O O Si O O O O Si Si O O O O O Si Si O Si O O O O O Si Si Si O Si Si Si Si O O O O O O Si O O O O O O O O O O Si Si Si O O Si O O Si O O O Si O O O Hf O O Hf O O O Hf O O Hf O Hf Hf O O O O Hf Hf Hf O O O Hf Hf O O O O O O O Hf Hf Hf Hf O O Hf Hf O O O O Hf O O Hf Hf O Hf O Hf O O O Hf O O O O O O Hf O O O O O O Pm O O Pm O Pm Pm O O", "tags": "0100101111100111011011101001101010000000011100100110101000010000011011102121121212222122211211122112222222111111122211111211211212121212222212111111111111", "positions_angstrom": [[6.782, 2.084, 7.42], [6.464, 7.752, 9.92], [2.41, 1.189, 8.217], [6.141, 0.869, 5.18], [3.411, 3.72, 15.443], [6.708, 7.78, 6.448], [6.094, 6.212, 14.566], [0.615, 0.831, 11.148], [9.795, 5.141, 9.588], [6.568, 10.213, 13.429], [9.119, 4.864, 15.566], [4.824, 8.987, 5.301], [7.979, 6.825, 6.866], [9.017, 8.108, 10.742], [4.687, 5.913, 10.005], [0.086, 4.761, 10.849], [10.348, 5.186, 8.102], [2.871, 1.977, 9.614], [8.045, 7.389, 9.735], [9.706, 1.882, 7.822], [1.556, 10.027, 11.44], [6.84, 8.636, 13.657], [8.316, 5.705, 9.862], [5.014, 4.557, 7.617], [2.324, 8.743, 10.679], [10.426, 5.354, 6.486], [1.465, 5.712, 6.034], [9.12, 1.303, 13.485], [2.232, 9.245, 9.148], [2.702, 5.34, 8.312], [1.495, 2.037, 10.501], [10.083, 3.88, 5.93], [8.747, 2.848, 13.596], [9.359, 0.531, 8.657], [7.016, 2.098, 5.807], [4.957, 0.007, 5.908], [5.346, 5.989, 5.358], [6.513, 0.741, 8.277], [1.21, 9.049, 7.94], [5.143, 7.518, 5.968], [9.977, 2.309, 6.276], [5.43, 6.916, 12.229], [4.809, 3.669, 14.681], [0.056, 1.154, 12.676], [9.336, 6.486, 5.991], [7.905, 10.429, 8.295], [1.564, 7.432, 11.117], [2.366, 6.455, 7.185], [0.948, 1.643, 5.941], [3.959, 8.467, 10.765], [6.264, 1.055, 9.817], [7.331, 5.355, 7.056], [7.875, 6.198, 12.777], [8.602, 1.874, 5.467], [3.671, 3.4, 9.496], [1.222, 7.476, 7.73], [6.362, 3.542, 5.407], [3.753, 7.246, 6.831], [2.174, 0.802, 6.621], [5.096, 7.329, 10.715], [5.979, 4.816, 6.337], [10.334, 9.829, 8.216], [5.356, 10.391, 7.506], [4.13, 4.898, 8.933], [1.809, 9.721, 6.593], [9.128, 4.256, 18.607], [5.337, 1.251, 11.14], [3.577, 0.885, 5.8], [9.754, 0.767, 10.225], [5.541, 0.025, 12.224], [6.636, 7.068, 13.315], [8.545, 7.534, 8.186], [7.623, 5.631, 20.993], [7.7, 1.865, 17.08], [2.371, 6.75, 21.29], [2.46, 1.782, 19.039], [4.402, 1.849, 17.116], [9.373, 1.499, 21.291], [0.581, 1.516, 17.25], [7.621, 8.158, 20.801], [5.991, 4.256, 18.511], [4.121, 4.167, 22.39], [4.113, 2.91, 20.807], [5.871, 8.123, 22.753], [2.371, 1.502, 21.291], [0.121, 8.194, 13.991], [5.873, 6.749, 21.285], [4.12, 9.416, 22.388], [2.374, 5.316, 22.82], [2.474, 2.383, 15.597], [0.654, 6.895, 17.151], [0.618, 8.157, 20.804], [7.765, 8.229, 18.691], [2.678, 0.687, 17.09], [4.219, 3.13, 18.7], [5.874, 5.315, 22.814], [0.619, 2.908, 20.809], [5.839, 7.492, 19.005], [9.481, 5.718, 17.265], [5.872, 1.5, 21.29], [9.372, 2.872, 22.762], [2.369, 8.124, 22.759], [5.871, 0.064, 22.817], [2.372, 0.066, 22.818], [4.121, 0.385, 20.998], [7.621, 2.907, 20.806], [2.286, 7.042, 19.157], [0.504, 9.736, 14.959], [7.55, 3.02, 18.755], [0.707, 2.99, 18.71], [3.923, 8.344, 18.622], [3.792, 7.045, 17.115], [9.634, 0.809, 14.992], [0.621, 9.412, 22.389], [7.622, 9.412, 22.387], [9.372, 0.062, 22.818], [2.285, 4.893, 15.157], [4.541, 9.868, 17.465], [7.844, 6.931, 17.161], [9.265, 0.455, 17.54], [9.413, 9.576, 19.042], [7.622, 0.382, 21.0], [6.006, 0.623, 16.803], [2.282, 5.659, 17.455], [9.371, 8.121, 22.756], [0.56, 8.366, 18.615], [2.183, 9.571, 18.422], [7.623, 4.166, 22.386], [5.888, 1.724, 19.188], [9.37, 5.315, 22.816], [6.143, 0.38, 14.857], [0.622, 4.164, 22.393], [2.412, 4.303, 18.992], [5.87, 2.875, 22.758], [2.326, 10.103, 15.496], [0.622, 0.381, 20.998], [0.624, 5.63, 21.0], [2.37, 2.874, 22.763], [9.374, 6.748, 21.287], [4.113, 8.159, 20.804], [0.68, 4.304, 17.178], [4.121, 5.633, 20.999], [7.422, 9.809, 17.459], [9.42, 7.004, 19.16], [9.373, 1.752, 19.168], [5.778, 5.908, 16.712], [5.714, 2.642, 11.83], [10.364, 9.367, 16.79], [10.182, 6.852, 12.275], [3.856, 4.324, 16.972], [6.648, 4.006, 13.305], [0.271, 3.41, 15.048], [3.845, 1.059, 10.525], [7.991, 0.334, 12.926]]}, "structure_after_r2SCAN": {"cell_angstrom": [10.5, 10.5, 28.0], "elements": "O O O O Si O O Si Si Si O O Si O O O O Si Si O O O O O Si Si O Si O O O O O Si Si Si O Si Si Si Si O O O O O O Si O O O O O O O O O O Si Si Si O O Si O O Si O O O Si O O O Hf O O Hf O O O Hf O O Hf O Hf Hf O O O O Hf Hf Hf O O O Hf Hf O O O O O O O Hf Hf Hf Hf O O Hf Hf O O O O Hf O O Hf Hf O Hf O Hf O O O Hf O O O O O O Hf O O O O O O Pm O O Pm O Pm Pm O O", "tags": "0100101111100111011011101001101010000000011100100110101000010000011011102121121212222122211211122112222222111111122211111211211212121212222212111111111111", "positions_angstrom": [[6.782, 2.084, 7.42], [6.561, 7.77, 10.027], [2.41, 1.189, 8.217], [6.141, 0.869, 5.18], [3.636, 4.23, 14.947], [6.708, 7.78, 6.448], [6.495, 6.281, 14.473], [0.651, 0.848, 11.098], [9.831, 5.23, 9.606], [6.654, 10.382, 13.288], [9.853, 5.694, 14.583], [4.824, 8.987, 5.301], [7.979, 6.825, 6.866], [9.261, 7.98, 10.632], [4.708, 5.973, 9.952], [0.123, 4.912, 10.89], [10.348, 5.186, 8.102], [2.87, 2.004, 9.592], [8.119, 7.346, 9.756], [9.706, 1.882, 7.822], [1.61, 10.084, 11.485], [6.908, 8.79, 13.49], [8.29, 5.64, 9.806], [5.014, 4.557, 7.617], [2.376, 8.756, 10.73], [10.426, 5.354, 6.486], [1.465, 5.712, 6.034], [9.112, 1.59, 13.339], [2.183, 9.229, 9.199], [2.702, 5.34, 8.312], [1.496, 2.078, 10.48], [10.083, 3.88, 5.93], [8.826, 3.151, 13.3], [9.359, 0.531, 8.657], [7.016, 2.098, 5.807], [4.957, 0.007, 5.908], [5.346, 5.989, 5.358], [6.513, 0.741, 8.277], [1.21, 9.049, 7.94], [5.143, 7.518, 5.968], [9.977, 2.309, 6.276], [5.421, 6.9, 12.256], [4.883, 4.004, 14.022], [0.108, 1.202, 12.654], [9.336, 6.486, 5.991], [7.905, 10.429, 8.295], [1.695, 7.466, 11.3], [2.366, 6.455, 7.185], [0.948, 1.643, 5.941], [4.024, 8.514, 10.741], [6.276, 1.026, 9.802], [7.331, 5.355, 7.056], [7.925, 6.41, 12.439], [8.602, 1.874, 5.467], [3.657, 3.425, 9.496], [1.222, 7.476, 7.73], [6.362, 3.542, 5.407], [3.753, 7.246, 6.831], [2.174, 0.802, 6.621], [5.14, 7.355, 10.726], [5.979, 4.816, 6.337], [10.334, 9.829, 8.216], [5.356, 10.391, 7.506], [4.13, 4.898, 8.933], [1.809, 9.721, 6.593], [8.773, 5.106, 17.502], [5.357, 1.353, 11.078], [3.577, 0.885, 5.8], [9.774, 0.761, 10.228], [5.543, 0.164, 12.177], [6.751, 7.21, 13.18], [8.545, 7.534, 8.186], [7.862, 6.246, 20.505], [7.869, 2.437, 16.623], [2.61, 7.365, 20.802], [2.677, 2.326, 18.582], [4.552, 2.375, 16.638], [9.612, 2.113, 20.803], [0.827, 2.089, 16.752], [7.86, 8.772, 20.313], [6.094, 4.818, 18.192], [4.36, 4.781, 21.902], [4.352, 3.525, 20.319], [6.111, 8.738, 22.265], [2.61, 2.116, 20.803], [0.172, 8.534, 13.879], [6.112, 7.364, 20.797], [4.36, 10.03, 21.9], [2.613, 5.931, 22.332], [2.65, 2.92, 15.138], [0.955, 7.483, 16.615], [0.857, 8.771, 20.316], [8.047, 8.795, 18.21], [2.879, 1.152, 16.568], [4.426, 3.674, 18.191], [6.114, 5.93, 22.326], [0.859, 3.522, 20.321], [6.102, 8.021, 18.54], [9.711, 6.46, 16.374], [6.112, 2.114, 20.802], [9.611, 3.486, 22.274], [2.608, 8.738, 22.271], [6.111, 0.678, 22.328], [2.612, 0.68, 22.33], [4.36, 0.999, 20.51], [7.86, 3.522, 20.318], [2.51, 7.598, 18.68], [0.649, 10.238, 14.404], [7.754, 3.632, 18.244], [1.057, 3.498, 18.215], [4.129, 8.874, 18.164], [4.054, 7.562, 16.655], [9.6, 1.179, 14.858], [0.86, 10.027, 21.9], [7.861, 10.026, 21.899], [9.612, 0.676, 22.33], [2.455, 5.395, 14.776], [4.723, 10.406, 17.061], [8.099, 7.677, 16.519], [9.483, 1.021, 17.064], [9.678, 10.18, 18.61], [7.862, 0.997, 20.512], [6.198, 1.181, 16.531], [2.512, 6.192, 16.843], [9.61, 8.735, 22.268], [0.797, 8.926, 18.118], [2.418, 10.128, 17.976], [7.862, 4.78, 21.898], [6.082, 2.255, 18.692], [9.61, 5.929, 22.328], [6.305, 0.628, 14.664], [0.862, 4.778, 21.905], [2.664, 4.857, 18.405], [6.11, 3.489, 22.27], [2.48, 10.598, 14.996], [0.862, 0.995, 20.51], [0.863, 6.244, 20.512], [2.61, 3.489, 22.275], [9.613, 7.363, 20.798], [4.352, 8.774, 20.316], [0.745, 4.87, 16.769], [4.36, 6.248, 20.511], [7.649, 10.421, 17.139], [9.677, 7.571, 18.639], [9.626, 2.516, 18.653], [6.058, 6.492, 16.587], [5.823, 2.77, 11.603], [10.654, 9.966, 16.366], [10.286, 6.93, 12.393], [4.19, 4.863, 16.412], [6.756, 4.292, 12.859], [0.535, 3.797, 14.714], [3.851, 1.123, 10.517], [8.056, 0.548, 12.763]]}, "notes_on_the_results": {"known_limit": "Where our DFT code holds a lanthanide's 4f shell in the core, it uses pslibrary's PAW files with an added f projector. That projector was set by agreement with VASP, so a repeat in VASP isn't wholly independent. "}, "run_times": ["melt and quench of 2 cells with the learned potential PET-MAD, 64 runs (154 atoms): 2,827 to 5,290 s each on 4 vCPUs (AMD EPYC).", "r²SCAN relaxation in our DFT code, 128 runs (154 atoms): 116 to 854 s each on 16 vCPUs (AMD EPYC, Intel Xeon).", "HSE06 single point in our DFT code, 4 runs (154 atoms): 492 to 603 s each on 16 vCPUs (AMD EPYC)."]}